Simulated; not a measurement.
{"formula": "CaSnV2O8", "space_group": "C2/m", "property": "refractive index and optical absorption", "method": {"name": "r²SCAN by independent particles, moved to HSE06's gap, without excitons, local fields, phonons or spin–orbit coupling", "program": "our DFT code", "known_error": "In our tests on 54 crystals with direct gaps over 1.2 eV, it missed the refractive index measured below the gap by 3% on average, while Abbe numbers were about a quarter too high, and absorption near the edge was often only half the measured."}, "notes": ["The onsets share the error of HSE06's gap. In our tests on 35 oxides of early transition metals to which it gave over 4 eV, HSE06's gap was always wider than the measured one, mostly an edge of absorption, by 1.0 eV on average.", "Coordinates of k are in the reciprocal axes of the conventional cell.", "The remaining notes are on the crystal's structure and ground state.", "In our tests on thirteen oxides of pentavalent V, the gap in r²SCAN was from 13% narrower than the measured one to 30% wider, and more often wider."], "values": {"refractive_index_at_long_wavelengths": 1.93, "electronic_permittivity": 3.73, "refractive_index_at_589_nm": 1.98, "refractive_index_at_589_nm_by_polarisation": {"along b": 1.95, "at 10° from a": 1.95, "at 10° from c": 2.04}, "birefringence_at_long_wavelengths": 0.089, "birefringence_at_589_nm": 0.091, "abbe_number": 28, "onset_of_direct_absorption_at_1_per_μm_eV": 5.07, "onset_above_band_gap_eV": 0.41, "onset_of_direct_absorption_at_10_per_μm_eV": 5.19, "direct_absorption_at_589_nm_per_μm": 0, "efficiency_of_an_ideal_solar_cell_0.5_μm_thick_by_direct_absorption_percent": 0.0}, "structure": {"cell": {"a": 8.543, "b": 5.712, "c": 6.95, "beta": 90}, "sites": [["Ca", "2a", 0, 0, 0], ["Sn", "2c", 0, 0, 0.5], ["V", "4i", 0.3629, 0, 0.7299], ["O", "4i", 0.2358, 0, 0.5437], ["O", "4i", 0.2708, 0, 0.936], ["O", "8j", 0.0236, 0.2418, 0.2816]], "relaxed_in": "r²SCAN", "starting_structure": "a calculated one from the Open Quantum Materials Database"}, "ground_state": {"method": "r²SCAN", "program": "our DFT code", "energy_above_hull_meV_per_atom": 2, "magnetic_order": "none"}, "repeats": [{"of": "an absorption spectrum", "report": ["Optical spectrum by independent particles, in VASP with r²SCAN, on the structure that r²SCAN relaxed in our DFT code, without excitons, local fields, phonons or spin–orbit coupling. It takes from our DFT code what the highest bands add to ε₁. VASP's own direct gap at our DFT code's k-point is 3.86 eV, against 3.86 in our DFT code. VASP's spectrum is moved to the first run's gaps in HSE06, which weren't repeated here.", "It gives: Kane energy of the transition across the least direct gap, 0.52 eV; photon energy at which absorption reaches 1 per μm, 5.09 eV; height of the onset of absorption above the band gap, 0.43 eV; absorption coefficient at 589 nm, 0.00 per μm; spread of the onset of absorption between polarisations, 0.13 eV; refractive index at 589 nm, 1.98; birefringence at 589 nm, 0.092; electronic permittivity by independent particles, 3.74; Abbe number, 28.3; long-wave birefringence by independent particles, 0.089; limiting solar efficiency of a film 500 nm thick, 0.0%."]}], "notes_on_the_results": {"notes": ["Every transition is moved up by 1.20 eV, which makes the least direct gap 5.07 eV, as in HSE06. The band gap in HSE06 is 4.66 eV, and without phonons nothing is absorbed between the two.", "The transition across r²SCAN's least direct gap, at the zone-boundary point k = (0, 0, 0.5), is weak: its Kane energy 2|p|²/m is 0.52 eV, as a mean over polarisations. The first transition at that point whose mean Kane energy is 1 eV or more lies 2.08 eV higher.", "Some polarisation reaches 1 per μm at 5.07 eV, and at 5.22 eV all of them do, a spread of 0.15 eV. The first polarisation lies at 40° from c and the last at 43° from c, 83° apart.", "Up to 12 eV, the mean ε₂, smoothed, has peaks of 4.9 at 6.0 eV, 5.1 at 7.4 eV and 5.7 at 9.1 eV."]}, "run_times": {"this_property": ["Our DFT code, HSE06 single point with band energies (12 atoms, 36 k-points, bands at 6 k-points): 16 s on 16 vCPUs (AMD EPYC).", "Our DFT code, r²SCAN single point with independent-particle optics, 2 runs (12 atoms, 100 k-points): 16 s (1 k-point for the optics, 37 empty bands) and 2.7 min (52 empty bands) on 4 vCPUs (AMD EPYC).", "Together these used 16 vCPU-minutes."]}}